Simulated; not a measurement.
{"formula": "K2SnBr4", "space_group": "P2_12_12", "property": "spin–orbit splittings at the band edges", "method": {"name": "r²SCAN with spin–orbit coupling", "program": "dft", "known_error": "In our tests on 11 semiconductors with no atom heavier than tellurium, r²SCAN's split-off energies were typically 5% under the measured ones (in Carrier and Wei, arXiv:cond-mat/0403409), while its gaps are usually too narrow, and its spin splittings have had only one test against measurement (Sakano et al., arXiv:1205.3005)."}, "notes": ["The bands, and so the gap, were made self-consistent with spin–orbit coupling, with no atom moved.", "Coordinates of k are in the reciprocal axes of the conventional cell.", "The remaining notes are on the crystal's structure and ground state.", "The gap of a halide in r²SCAN+rVV10 is typically 25 to 35% too narrow, by our tests."], "values": {"r²SCAN_gap_without_the_coupling_eV": 2.58, "r²SCAN_gap_with_the_coupling_eV": 2.53, "valence_top_at": "zone-boundary point k = (0, 0, 0.5)", "conduction_bottom_at": "zone-boundary point k = (0.5, 0.5, 0)", "valence_spin_splitting_meV": 0, "valence_spin_splitting_coefficient_α_eV_Å": "under 0.05", "conduction_spin_splitting_meV": 0}, "structure": {"cell": {"a": 8.145, "b": 13.077, "c": 4.55}, "sites": [["K", "4c", 0.0895, 0.3172, 0.0005], ["Sn", "2a", 0, 0, 0.5141], ["Br", "4c", 0.1322, 0.7913, 0.5027], ["Br", "4c", 0.2342, 0.0502, 0.9867]], "relaxed_in": "r²SCAN+rVV10", "starting_structure": "a guess, made by putting other elements into another crystal's structure, and relaxing or resizing it with learned potentials"}, "ground_state": {"method": "r²SCAN+rVV10", "program": "dft", "energy_above_hull_meV_per_atom": 11, "magnetic_order": "none"}, "notes_on_the_results": {"notes": ["Without the coupling, neither edge is a threefold level that lies clear of the other bands, so no split-off energy is given.", "Spins at the valence edge: the band's two branches lie within 1 meV of each other. Near the zone-boundary point k = (0, 0, 0.5) they have no splitting that is linear in k, or one with a coefficient under 0.05 eV Å. The fit gives about 0.011, which is too small to be resolved here.", "Spins at the conduction edge: the band's two branches lie within 1 meV of each other. At the zone-boundary point k = (0.5, 0.5, 0) the level is fourfold, or nearly, so no one linear coefficient describes it.", "The remaining notes are on the crystal's structure and ground state.", "The crystal's relaxation began in space group P2 with 14 atoms in the primitive cell, and ended within 0.03 Å of the higher symmetry of space group P2_12_12."]}, "run_times": {"this_property": ["r²SCAN single point, 2 runs (14 atoms): 11 s (24 k-points) and 24 s (96 k-points) on 4 vCPUs.", "r²SCAN single point with band energies (14 atoms, 24 k-points, bands at 45 k-points): 8 s on 16 vCPUs (AMD EPYC).", "r²SCAN single point with band energies (14 atoms, 24 k-points, bands at 22 k-points): 33 s on 4 vCPUs (Intel Xeon).", "r²SCAN+SOC single point with band energies (14 atoms, 24 k-points, with a search for the band edges over many further k-points): 41 s on 16 vCPUs (AMD EPYC).", "Together these used 18 vCPU-minutes."]}}